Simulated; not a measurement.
{"formula": "TiAl", "space_group": "P4/mmm", "property": "the elastic constants, and the bulk, shear and Young's moduli", "method": {"name": "small strains, starting from the crystal as relaxed in r²SCAN", "program": "VASP 6.6.1", "run_in": "r²SCAN", "as_run": ["VASP strained the relaxed crystal, in r²SCAN."], "in_general": "The cell is strained slightly along each independent direction, its atoms are relaxed, and the elastic constants are read from the stresses, in the ground state's own method and magnetic order. The moduli are Hill's means for a dense polycrystal at 0 K. They say how a perfect crystal gives at first, and nothing of when it yields or breaks. Our DFT code, VASP or ABINIT gives the forces and stresses, and our own scripts fit the constants to them. Outside our DFT code they also relax the atoms, and they correct VASP's stress for its cutoff."}, "notes": ["VASP strained the relaxed crystal, in r²SCAN."], "structure": {"cell": {"a": 2.81, "c": 4.076}, "sites": [["Ti", "1a", 0, 0, 0], ["Al", "1d", 0.5, 0.5, 0.5]], "relaxed_in": "r²SCAN", "starting_structure": "a calculated one from the Materials Project"}, "values": {"bulk_modulus_in_GPa": 114, "shear_modulus_in_GPa": 76, "Young's_modulus_in_GPa": 187}, "notes_on_the_results": {"notes": ["Elastic constants in GPa (atoms relaxed under strains of about 2%, x along a and y in the plane of a and b): C₁₁ = 206, C₁₂ = 62.4, C₁₃ = 80.6, C₃₃ = 169, C₄₄ = 123, C₆₆ = 49.3.", "A polycrystal, by Hill's mean: bulk modulus 114 GPa, shear modulus 76.3 GPa, Young's modulus 187 GPa, Poisson's ratio 0.23."]}, "run_times": {"this_calculation": ["The learned potential PET-OMat, finite-difference Hessian to precondition DFT's relaxation, 5 runs (4 atoms): 1 s each on 4 vCPUs (AMD EPYC), summing to 5 s.", "VASP, r²SCAN relaxation in a fixed cell for the elastic constants, 4 runs (4 atoms, 19×19×19 k-mesh, spin-polarised, 1 step): 6.4 to 23 min each on 32 vCPUs, summing to 61 min.", "VASP, r²SCAN relaxation in a fixed cell for the elastic constants (4 atoms, 19×19×19 k-mesh, spin-polarised, 1 step): 13 min on 16 vCPUs (AMD EPYC).", "Together these used 36 vCPU-hours."]}}